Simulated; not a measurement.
{"formula": "Li2GeAs2", "space_group": "P2_1/c", "property": "relaxed structure and formation energy", "method": {"name": "r²SCAN", "program": "dft", "known_error": "On compounds other than oxides and halides in our tests, it missed measured formation enthalpies by 0.06 eV per atom and volumes by 1.6% on average. Its competing phases and elements may have used any of our builds. Put on one zero, their energies agreed within 0.13 meV per atom in nine of ten, but about one magnetic run in fifty ended in another state."}, "notes": ["The hull is built from a list of measured and predicted phases of these elements, in the same method. Most of those were relaxed by a learned potential and then loosely by DFT, which in a few left the potential's cell as it was.", "A label such as Li1 counts that element's sites, in the structure's order.", "The formation energy is relative to bcc Li, diamond Ge and black As (not its usual form)."], "caution": "Some of these results are doubtful; see the notes after them.", "values": {"formation_energy_eV_per_atom": -0.44, "energy_above_hull_meV_per_atom": 41, "cohesive_energy_eV_per_atom": 2.99, "band_gap_eV": 0.98, "gap_is_direct": false, "least_direct_gap_eV": 1.04, "density_g_per_cm3": 3.78, "volume_Å3_per_atom": 20.79, "magnetic_order": "none", "dimensions_of_bonding": 3, "is_polar": false, "nearest_neighbours_Å": {"Ge–As": 2.38, "Li–As": 2.55}, "neighbours": {"Li1": "4 As (1 at 2.61, 1 at 2.64 and 2 at 2.79 Å) and 1 Li at 2.74 Å [LiAs₄, with angles of 89 to 135°]", "Li2": "3 As (1 at 2.55, 1 at 2.57 and 1 at 2.60 Å) [LiAs₃ trigonal plane]", "Ge": "4 As at 2.38 to 2.49 Å [GeAs₄, with angles of 92 to 131°]", "As1": "1 Ge at 2.38 Å and 6 Li at 2.57 to 2.79 Å", "As2": "3 Ge (1 at 2.45, 1 at 2.47 and 1 at 2.49 Å) and 1 Li at 2.55 Å"}, "shortest_distances_of_other_pairs_Å": {"Li–Ge": 3.25, "Ge–Ge": 3.44}, "lowest_mixture_of_other_formulas": [{"formula": "Li5GeAs3", "space_group": "Imm2", "share_of_atoms": 0.72, "formation_energy_eV_per_atom": -0.644, "structure_is_from": "our own calculations"}, {"formula": "GeAs", "space_group": "C2/m", "share_of_atoms": 0.16, "formation_energy_eV_per_atom": -0.061, "structure_is_from": "the Materials Project"}, {"formula": "GeAs2", "space_group": "Pbam", "share_of_atoms": 0.12, "formation_energy_eV_per_atom": -0.064, "structure_is_from": "the Materials Project"}], "energy_above_that_mixture_meV_per_atom": 41}, "structure": {"cell": {"a": 9.465, "b": 6.74, "c": 6.523, "beta": 92.49}, "sites": [["Li", "4e", 0.0348, 0.218, 0.0024], ["Li", "4e", 0.2239, 0.6492, 0.8848], ["Ge", "4e", 0.3669, 0.084, 0.8347], ["As", "4e", 0.1349, 0.5171, 0.2257], ["As", "4e", 0.3995, 0.0757, 0.2121]], "relaxed_in": "r²SCAN", "before_relaxation": {"source": "a calculated one from the Alexandria database", "space_group": "P2_1/c", "cell": {"a": 9.094, "b": 6.949, "c": 6.678, "beta": 92.39}, "sites": [["Li", "4e", 0.0504, 0.2025, 0.0063], ["Li", "4e", 0.1869, 0.6309, 0.8449], ["Ge", "4e", 0.3673, 0.0815, 0.8272], ["As", "4e", 0.1241, 0.5214, 0.2068], ["As", "4e", 0.3883, 0.0834, 0.2021]]}}, "notes_on_the_results": {"notes": ["DFT reaches this structure both by itself and after a learned potential has taken the relaxation's first steps. No distortion of lower symmetry was looked for, except any that an order of spins or orbitals brings, so the crystal may be unstable against one.", "The crystal's relaxation moved far from the starting structure.", "Through its 4 As, Li1 shares edges with 5 Li, and corners with 10 Li (Li–As–Li 80 to 169°) and 4 Ge. Through its 3 As, Li2 shares an edge with 1 Li, and corners with 8 Li (Li–As–Li 80 to 169°) and 5 Ge. Through its 4 As, Ge shares an edge with 1 Ge, and corners with 9 Li and 4 Ge (Ge–As–Ge 107 to 125°).", "Another structure of this formula, one built by analogy with a form of K₂GeAs₂, in space group Ibam, lies 14 meV per atom above the crystal.", "No moments survive from a start with parallel spins.", "The band gap is indirect, from Γ to a point near k = (0.12, 0.03, −0.43). The least direct gap lies at Γ. Here k is in the reciprocal axes of the conventional cell.", "At its size, the gap in r²SCAN is typically 20 to 40% too narrow, by our tests, and can be under half the real one."]}, "run_times": {"relaxation_and_ground_state": ["The learned potential PET-MAD, first guess at the structure, which DFT may not use (20 atoms): 19 s on 4 vCPUs (AMD EPYC).", "r²SCAN single point, 2 runs (20 atoms, 24 k-points, spin-polarised): 40 s each on 4 vCPUs (Intel Xeon).", "r²SCAN single point (20 atoms, 96 k-points): 11 s on 16 vCPUs (Intel Xeon).", "r²SCAN relaxation, 2 runs (20 atoms, 24 k-points): 14 s (8 steps) and 20 s (9 steps) on 16 vCPUs (Intel Xeon).", "r²SCAN single point with band energies, 3 runs (20 atoms, 24 k-points): from 13 s (bands at 34 k-points) to 22 s (bands at 81 k-points) on 16 vCPUs (Intel Xeon), summing to 49 s.", "r²SCAN single point with band energies (20 atoms, 24 k-points, bands at 15 k-points): 26 s on 4 vCPUs (Intel Xeon).", "Together these used 33 vCPU-minutes."]}}